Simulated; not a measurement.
{"formula": "MgZr2Zn6", "space_group": "P6/mmm", "property": "relaxed structure and formation energy", "method": {"name": "r²SCAN", "program": "dft", "known_error": "On alloys and other crystals with few anions or none in our tests, it missed measured formation enthalpies by 0.05 eV per atom and volumes by 1.5% on average. Its competing phases and elements may have used any of our builds. Put on one zero, their energies agreed within 0.13 meV per atom in nine of ten, but about one magnetic run in fifty ended in another state."}, "notes": ["A learned potential took the relaxation's first steps, and DFT finished it. No distortion of lower symmetry was looked for, except any that an order of spins or orbitals brings, so the crystal may be unstable against one.", "The hull is built from a list of measured and predicted phases of these elements, in the same method. Most of those were relaxed by a learned potential and then loosely by DFT, which in a few left the potential's cell as it was.", "In our tests the cohesive energies of 22 transition metals missed by 0.4 eV per atom on average, and a compound carries its elements' errors in proportion.", "The states at the Fermi level are averaged over about 0.1 eV.", "The formation energy is relative to hcp Mg, ω-Zr (lower in r²SCAN than its usual form) and hcp Zn.", "Our list of phases has no other structure of this formula, so none was compared."], "caution": "Some of these results are doubtful; see the notes after them.", "structure": {"cell": {"a": 7.484, "c": 3.138}, "sites": [["Mg", "1a", 0, 0, 0], ["Zr", "2c", "1/3", "2/3", 0], ["Zn", "6k", 0.3337, 0, 0.5]], "relaxed_in": "r²SCAN", "before_relaxation": {"source": "a calculated one from the Alexandria database", "space_group": "P6/mmm", "cell": {"a": 7.595, "c": 3.125}, "sites": [["Mg", "1a", 0, 0, 0], ["Zr", "2c", "1/3", "2/3", 0], ["Zn", "6k", 0.3338, 0, 0.5]]}}, "values": {"formation_energy_eV_per_atom": -0.267, "energy_above_hull_meV_per_atom": 54, "cohesive_energy_eV_per_atom": 2.7, "band_gap_eV": 0.0, "states_at_fermi_level_per_eV_per_atom": 0.35, "unenhanced_sommerfeld_coefficient_mJ_per_K2_per_mol_of_atoms": 0.83, "density_g_per_cm3": 6.54, "volume_Å3_per_atom": 16.91, "magnetic_order": "antiferromagnetic", "kind_of_order_is_decided_in_this_method": true, "net_moment_μB_per_formula_unit": 0.0, "dimensions_of_bonding": 3, "is_polar": false, "nearest_neighbours_Å": {"Zn–Zn": 2.49, "Mg–Zn": 2.95, "Zr–Zn": 2.95}, "neighbours": {"Mg": "12 Zn at 2.95 Å and 2 Mg at 3.14 Å", "Zr": "12 Zn at 2.95 Å and 2 Zr at 3.14 Å", "Zn": "5 Zn (1 at 2.49, 2 at 2.50 and 2 at 3.14 Å), 4 Zr at 2.95 Å and 2 Mg at 2.95 Å"}, "lowest_mixture_of_other_formulas": [{"formula": "MgZrZn4", "space_group": "P6/mmm", "share_of_atoms": 0.667, "formation_energy_eV_per_atom": -0.294, "structure_is_by_analogy": true}, {"formula": "ZrZn2", "space_group": "Fd-3m", "share_of_atoms": 0.333, "formation_energy_eV_per_atom": -0.374, "structure_is_from": "the Materials Project"}], "energy_above_that_mixture_meV_per_atom": 54}, "notes_on_the_results": {"notes": ["Only some starts reach its moments, and DFT often gives such a metal moments that the real one lacks, so this one's may not be real."]}, "run_times": {"relaxation_and_ground_state": ["The learned potential PET-MAD, first guess at the structure, which DFT may not use (9 atoms): 11 s on 4 vCPUs (AMD EPYC).", "r²SCAN single point, 13 runs: from 7 s (9 atoms, 275 k-points, light settings) to 52 s (9 atoms, 784 k-points, spin-polarised) on 4 vCPUs (AMD EPYC), summing to 3.8 min.", "r²SCAN single point, 4 runs (18 atoms, spin-polarised, light settings): from 12 s (216 k-points) to 16 s (198 k-points) on 16 vCPUs (AMD EPYC), summing to 55 s.", "r²SCAN relaxation, 3 runs (9 atoms): from 8 s (784 k-points, 4 steps) to 16 s (300 k-points, spin-polarised, 5 steps) on 16 vCPUs (AMD EPYC), summing to 38 s.", "r²SCAN single point with band energies (9 atoms, 784 k-points, bands at 152 k-points, spin-polarised): 28 s on 16 vCPUs (AMD EPYC).", "Together these used 48 vCPU-minutes."]}}